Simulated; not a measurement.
{"formula": "CuSbS3", "space_group": "R-3", "property": "point defect", "of": {"defect": "Sb vacancy"}, "method": {"name": "HSE06 supercell at one k-point, with the atoms held where r²SCAN+rVV10 left them after a search in PBEsol, and corrected for its size", "program": "VASP 6.6.1, with our DFT code for the band gap and the permittivities, and pydefect 0.10.1 for the correction"}, "notes": ["The remaining notes are on the crystal's structure and ground state.", "r²SCAN+rVV10 puts Cu's and Ag's filled d levels too high, so such a compound's gap is typically 0.6 to 1.1 eV too narrow, and can close."], "caution": "Some of these results are doubtful; see the notes after them.", "structure": {"cell": {"a": 6.282, "c": 18.16}, "sites": [["Cu", "6c", 0, 0, 0.0752], ["Sb", "6c", 0, 0, 0.3345], ["S", "18f", 0.0033, 0.3522, 0.9168]], "relaxed_in": "r²SCAN+rVV10", "starting_structure": "a calculated one from the Alexandria database"}, "values": {"host_band_gap_eV": 0.87, "stable_charges": null, "transition_levels": [{"charges": "+1/-1", "above_valence_band_eV": null, "below_conduction_band_eV": null}]}, "ground_state": {"method": "r²SCAN+rVV10", "program": "our DFT code", "energy_above_hull_meV_per_atom": 38, "magnetic_order": "none"}, "notes_on_the_results": {"notes": ["Charges from +1 to −5 were calculated, in a supercell of 60 atoms whose images lie 11.3 Å apart. There, at one mean-value k-point, away from Γ, VASP relaxed 57 defect structures with PBEsol, and then, with r²SCAN+rVV10, the best at each charge that the defect held. A relaxation stops, often at its first step in the second functional, once it is predicted to gain under 4 meV more in the first or 8 meV in the second, and that gain is counted. One that runs out of steps may have up to 50 meV left. The size correction (after Kumagai and Oba) uses a static permittivity of 7.3 to 18.4 by axis, from our DFT code's perturbation theory with r²SCAN. That functional gives this crystal a direct gap of only 0.34 eV, so the permittivity is a rough one, from a coarse k-mesh that avoids the points of high symmetry.", "VASP then ran HSE06 on three of the defect's structures and on the perfect cell, with the atoms held. Those are the states that were stable in r²SCAN or might become so, and the hybrid hasn't tested any other charge. The valence-band top is the perfect cell's highest level, moved by r²SCAN's step from its k-point to the true top, and the gap of 0.9 eV is HSE06's by our DFT code. These values leave out spin–orbit coupling, which narrows the ground state's gap by 0.02 eV.", "As the Fermi level rises through the gap, the defect's charge seems to go from +1 to −1. (+1/−1) isn't settled: at a charge of 0, not every starting structure settled in the search for a distortion that traps its electron. Whatever that state's energy, the charges +1 and −1 cross 0.78 eV above the valence-band top and 0.09 eV below the conduction-band bottom, so the donor level is at least that deep. The charge of −1 may not be stable at all, since the state at a charge of 0 may lie lower.", "Counting from the valence-band top, the study from r²SCAN+rVV10's energies, in the same gap, has (+1/−1) unsettled at 0.73 eV.", "At a charge of −1, one S atom nearby moves 3.0 Å, into the empty site, and then has 3 S at 2.11 to 2.41 Å. At a charge of +1, one S atom nearby moves 2.7 Å, into the empty site, and then has 4 S at 2.14 to 2.60 Å.", "At a charge of +1, HSE06 leaves a force of 0.8 eV/Å, net of any in the perfect cell, on an atom, so that state might gain up to some tenths of an eV by relaxing.", "At a charge of −3 or above, the vacancy's holes can bond the anions around it in many ways. So further starting structures brought those anions together, or moved one towards the empty site. The most promising new structures, if any, were also relaxed in r²SCAN+rVV10, and count where it finds them clearly lower. A still lower one isn't ruled out. Not every starting structure settled in the search for a distortion that traps an electron at a charge of +1, so a lower state at a charge of 0 may have been missed.", "These further numbers aren't settled. By HSE06's own states, at +1, 0 and −1, (+1/0) lies 0.53 eV inside the conduction band.", "At a charge of −1 and +1 it has in effect become S on Sb's site beside a vacancy of S. No barrier to that change was calculated, so a plain vacancy may persist, with other levels. Only the nearest neighbours are listed, so longer bonds may be left out.", "The study in r²SCAN has these doubts, which the hybrid hasn't tested. With the Fermi level at the conduction-band bottom, Cu on Sb's site and a distant vacancy of Cu together cost 0.6 eV less, so there this vacancy may turn into such a pair."], "on_the_method": {"known_error": "This sort of defect wasn't checked systematically, but donors' levels deeper than 0.1 eV were 0.3 eV from measured ones on average, and anion vacancies' 0.5 eV."}}, "run_times": {"this_property": ["Our DFT code, r²SCAN single point, 2 runs (10 atoms): 8 s (4×4×4 k-mesh) and 12 s (200 k-points) on 4 vCPUs (AMD EPYC).", "Our DFT code, r²SCAN single point with band energies (10 atoms, 100 k-points, bands at 112 k-points): 9 s on 16 vCPUs (AMD EPYC).", "Our DFT code, r²SCAN single point with band energies (10 atoms, 100 k-points, bands at 13 k-points): 15 s on 4 vCPUs (AMD EPYC).", "Our DFT code, HSE06 single point with band energies (10 atoms, 81 k-points, bands at 2 k-points): 77 s on 16 vCPUs (AMD EPYC).", "Our DFT code, HSE06 single point (10 atoms, 81 k-points): 57 s on 16 vCPUs (AMD EPYC).", "Our DFT code, r²SCAN single point with band energies (10 atoms, 98 k-points, bands at 4 k-points): 6 s on 4 vCPUs (AMD EPYC).", "Our DFT code, r²SCAN DFPT permittivity and Born charges with their ground state (10 atoms, 50 k-points): 2.4 min on 16 vCPUs (AMD EPYC).", "Our DFT code, r²SCAN DFPT Γ-point phonons with their ground state (10 atoms, 50 k-points): 8.3 min on 16 vCPUs (AMD EPYC).", "pydefect, finite-size charge corrections, 65 runs: 2 to 4 s each on 4 vCPUs, summing to 2.8 min.", "Its runs, timed or not, include those on the perfect crystal, and the semilocal search for the defect's structures."]}}